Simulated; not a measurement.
{"formula": "Ra2FeThO6", "space_group": "Fm-3m", "property": "relaxed structure and formation energy", "method": {"name": "r²SCAN+U (U = 2.5 eV on Fe)", "program": "our DFT code", "known_error": "On oxides and halides with a U in our tests, it missed measured formation enthalpies by 0.03 eV per atom and volumes by 1% on average."}, "notes": ["DFT took every step of the relaxation. No distortion of lower symmetry was looked for, except any that an order of spins or orbitals brings, so the crystal may be unstable against one.", "The values with spin–orbit coupling rest on a further run, with no atom moved and the spins started along c. All the others leave it out. In our tests on ThN and ThTe, the coupling raised the formation energy by 0.01 eV per atom in our DFT code, but by 0.06 and 0.03 in VASP.", "The hull is built from a list of measured and predicted phases of these elements, in the same method. Most of those were relaxed by a learned potential and then loosely by DFT, which in a few left the potential's cell as it was.", "The energies of the metals with a U, and of O₂, F₂ and Cl₂, each have a shift that is fitted to measured formation enthalpies.", "The states at the Fermi level are averaged over about 0.1 eV.", "The formation energy is relative to bcc Ra, Fe's fitted energy, fcc Th and O₂'s fitted energy.", "Our list of phases has no other structure of this formula, so none was compared.", "Nearly all the compounds of Ra from which the hull is built are copies of like elements' compounds, so a missing competing phase is likelier than usual.", "r²SCAN+U can choose the wrong magnetic order, or give one to a crystal that really has none."], "caution": "Some of these results are doubtful; see the notes after them.", "structure": {"cell": {"a": 8.555}, "sites": [["Ra", "8c", 0.25, 0.25, 0.25], ["Fe", "4a", 0, 0, 0], ["Th", "4b", 0.5, 0.5, 0.5], ["O", "24e", 0.234, 0, 0]], "relaxed_in": "r²SCAN+U (U = 2.5 eV on Fe)", "before_relaxation": {"source": "a guess, made by putting other elements into another crystal's structure, with its cell estimated from like compounds, by learned potentials and a fit to DFT's volumes", "space_group": "Fm-3m", "cell": {"a": 8.478}, "sites": [["Ra", "8c", 0.25, 0.25, 0.25], ["Fe", "4a", 0, 0, 0], ["Th", "4b", 0.5, 0.5, 0.5], ["O", "24e", 0.2285, 0, 0]]}}, "values": {"formation_energy_eV_per_atom": -2.849, "energy_above_hull_meV_per_atom": 60, "band_gap_eV": 0.0, "states_at_fermi_level_per_eV_per_atom": 0.16, "unenhanced_sommerfeld_coefficient_mJ_per_K2_per_mol_of_atoms": 0.38, "density_g_per_cm3": 8.87, "volume_Å3_per_atom": 15.66, "magnetic_order": "ferromagnetic", "kind_of_order_is_decided_in_this_method": false, "net_moment_μB_per_formula_unit": 4.0, "formation_energy_with_spin_orbit_eV_per_atom": -2.853, "band_gap_with_spin_orbit_eV": 0.0, "states_at_fermi_level_with_spin_orbit_per_eV_per_atom": 0.16, "dimensions_of_bonding": 3, "is_polar": false, "nearest_neighbours_Å": {"Fe–O": 2.0, "Th–O": 2.28, "Ra–O": 3.03}, "neighbours": {"Ra": "12 O at 3.03 Å [RaO₁₂ cuboctahedron]", "Fe": "6 O at 2.00 Å [FeO₆ octahedron]", "Th": "6 O at 2.28 Å [ThO₆ octahedron]", "O": "1 Fe at 2.00 Å, 1 Th at 2.28 Å and 4 Ra at 3.03 Å"}, "shortest_distances_of_other_pairs_Å": {"Ra–Fe": 3.7, "Ra–Th": 3.7}, "lowest_mixture_of_other_formulas": [{"formula": "Ra2FeO4", "space_group": "Pnma", "share_of_atoms": 0.7, "formation_energy_eV_per_atom": -2.315, "structure_is_by_analogy": true}, {"formula": "ThO2", "space_group": "Fm-3m", "share_of_atoms": 0.3, "formation_energy_eV_per_atom": -4.293, "structure_is_from": "the Materials Project"}], "energy_above_that_mixture_meV_per_atom": 60}, "notes_on_the_results": {"notes": ["Through its 12 O, Ra shares faces with 6 Ra, 4 Fe and 4 Th, and corners with 12 Ra. Through its 6 O, Fe shares faces with 8 Ra, and corners with 6 Th. Through its 6 O, Th shares faces with 8 Ra, and corners with 6 Fe.", "The relaxed crystal is itself among the listed phases, one built by analogy with a form of Ba₂FeUO₆.", "Radium and thorium have no stable isotopes, so this crystal is radioactive.", "The magnetic order is undecided, since the lowest states are too close to rank with confidence.", "The Fe ions lie on a symmetry axis and, by a rough count from the net moment, may have their d level partly filled, and no run started from a Jahn–Teller distortion that alternates from ion to ion. So r²SCAN+U could have missed a gap that needs such a distortion, or an order of the orbitals or charges.", "Occupations of the d shells' natural orbitals, out of 1 for each spin, with U = 2.5 eV on Fe: Fe, majority 1.00 × 3, 0.92 × 2 and minority 0.31 × 2, 0.11 × 3.", "The electrons with a U may settle in several states, and this is the lowest that a search found in this cell.", "Its electrons could fill whole bands, but these overlap the next by at least 1.40 eV.", "The crystal comes out as a metal with its U, which suits insulators: a U favours moments, and an order of charges or orbitals that would open a gap can be missed."]}, "run_times": {"relaxation_and_ground_state": ["Our DFT code, r²SCAN+U single point, 16 runs: from 8 s (10 atoms, 4×4×4 k-mesh, spin-polarised) to 50 s (20 atoms, 64 k-points, spin-polarised, light settings) on 4 vCPUs, summing to 6.4 min.", "Our DFT code, r²SCAN+U single point, 4 runs (spin-polarised): from 19 s (20 atoms, 256 k-points) to 93 s (40 atoms, 128 k-points) on 16 vCPUs (Intel Xeon), summing to 3.7 min.", "Our DFT code, r²SCAN+U search for the lowest filling of the orbitals, 2 runs (10 atoms, 16 k-points, spin-polarised, light settings): 10 to 13 s each on 4 vCPUs (Intel Xeon).", "Our DFT code, r²SCAN+U relaxation, 2 runs (spin-polarised): 50 s (10 atoms, 7×7×7 k-mesh, 6 steps) and 3.7 min (40 atoms, 49 k-points, 7 steps) on 16 vCPUs (Intel Xeon).", "Our DFT code, r²SCAN+U single point with band energies (10 atoms, 8×8×8 k-mesh, bands at 68 k-points, spin-polarised): 23 s on 16 vCPUs (Intel Xeon).", "Our DFT code, r²SCAN+U single point with band energies (10 atoms, 8×8×8 k-mesh, bands at 29 k-points, spin-polarised): 56 s on 4 vCPUs (Intel Xeon).", "Our DFT code, r²SCAN+U single point with density of states (10 atoms, 5×5×5 k-mesh, 10×10×10 k-mesh for the density of states, spin-polarised): 29 s on 4 vCPUs (Intel Xeon).", "Our DFT code, r²SCAN+U+SOC single point with density of states (10 atoms, 5×5×5 k-mesh, 10×10×10 k-mesh for the density of states): 2.1 min on 16 vCPUs (Intel Xeon).", "Together these used 3.4 vCPU-hours."]}}